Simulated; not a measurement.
{"formula": "Zr2Ni", "space_group": "I4/mcm", "property": "the elastic constants, and the bulk, shear and Young's moduli", "method": {"name": "small strains, starting from the crystal as relaxed in BLYP", "program": "our DFT code", "run_in": "BLYP", "as_run": ["Our DFT code strained the relaxed crystal, in BLYP."], "in_general": "The cell is strained slightly along each independent direction, its atoms are relaxed, and the elastic constants are read from the stresses, in the ground state's own method and magnetic order. The moduli are Hill's means for a dense polycrystal at 0 K. They say how a perfect crystal gives at first, and nothing of when it yields or breaks. Our DFT code, VASP or ABINIT gives the forces and stresses, and our own scripts fit the constants to them. Outside our DFT code they also relax the atoms, and they correct VASP's stress for its cutoff."}, "notes": ["Our DFT code strained the relaxed crystal, in BLYP."], "caution": "Some of these results are doubtful; see the notes after them.", "values": {"bulk_modulus_in_GPa": 111, "shear_modulus_in_GPa": 13, "Young's_modulus_in_GPa": 37}, "structure": {"cell": {"a": 6.563, "c": 5.338}, "sites": [["Zr", "8h", 0.1634, 0.6634, 0], ["Ni", "4a", 0, 0, 0.25]], "relaxed_in": "BLYP", "starting_structure": "a measured one from the Crystallography Open Database"}, "notes_on_the_results": {"notes": ["Elastic constants in GPa (atoms relaxed under strains of about 2%, x along a and y in the plane of a and b): C₁₁ = 147, C₁₂ = 117, C₁₃ = 85.7, C₃₃ = 138, C₄₄ = 18.3, C₆₆ = 2.6.", "A polycrystal, by Hill's mean: bulk modulus 111 GPa, shear modulus 12.9 GPa, Young's modulus 37.3 GPa, Poisson's ratio 0.44. The crystal is so anisotropic that the mean is only a rough guide, since Reuss's and Voigt's bounds put the shear modulus between 8.4 and 17.5 GPa."]}, "run_times": {"this_calculation": ["Our DFT code, BLYP relaxation in a fixed cell for the elastic constants, 4 runs (6 atoms, 13×13×13 k-mesh): from 29 s (4 steps) to 55 s (5 steps) on 16 vCPUs, summing to 2.5 min."]}}